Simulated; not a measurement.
{"formula": "WO(P2O7)", "space_group": "Pnma", "property": "effective masses", "method": {"name": "r²SCAN+rVV10 without spin–orbit coupling or phonons, as the bare bands' conductivity masses, averaged over each edge's carriers at 300 K", "program": "The DFT code and BoltzTraP2 26.3.1", "known_error": "We have no test on bands as narrow as its holes', whose masses depend strongly on the functional, and whose real carriers often hop as small polarons, while in our tests the electrons' masses of 12 semiconductors were 8% off HSE06's."}, "notes": ["The layers lie in the bc plane.", "A carrier's mass is the harmonic mean over directions.", "The distance to the next band is the least at one k-point, among the states within 0.1 eV of the edge.", "A density-of-states mass gives the effective density of states at 300 K, and can lie under the conductivity mass where a band isn't parabolic.", "Spin–orbit coupling on its heavy atoms can change the masses markedly.", "Values are capped at 50 mₑ. A heavier mass is only rough, and the interpolation's noise can make it far too light.", "The remaining notes are on the crystal's structure and ground state.", "A real form can lie above another if it is made at high pressure or temperature. DFT can also misrank two forms, as r²SCAN puts rutile above anatase, and hcp Co above bcc.", "The gap in r²SCAN+rVV10 is typically 20 to 30% too narrow, by our tests."], "values": {"electron_mass_mₑ": 1.4, "electron_masses_by_direction_mₑ": {"along b": 0.49, "along c": 25, "along a": "over 50"}, "electron_mass_within_layers_mₑ": 0.95, "electron_density_of_states_mass_mₑ": 5.0, "effective_density_of_conduction_states_at_300_K_per_cm3": 2.8e+20, "conduction_bottom_at": "Γ", "distance_to_the_next_conduction_band_eV": 0.0, "hole_mass_mₑ": 8.2, "hole_masses_by_direction_mₑ": {"along b": 5.3, "along a": 8.9, "along c": 15}, "hole_mass_within_layers_mₑ": 7.9, "hole_density_of_states_mass_mₑ": 6.2, "effective_density_of_valence_states_at_300_K_per_cm3": 3.8e+20, "valence_top_at": "Γ", "distance_to_the_next_valence_band_eV": 0.0}, "structure": {"cell": {"a": 16.354, "b": 5.164, "c": 6.64}, "sites": [["W", "4c", 0.1254, 0.25, 0.1158], ["P", "4c", 0.3333, 0.25, 0.2854], ["P", "4c", 0.4254, 0.25, 0.9001], ["O", "4c", 0.0131, 0.25, 0.6371], ["O", "4c", 0.0243, 0.25, 0.0697], ["O", "4c", 0.2546, 0.25, 0.173], ["O", "4c", 0.4065, 0.25, 0.134], ["O", "8d", 0.1248, 0.5143, 0.318], ["O", "8d", 0.1556, 0.5104, 0.9171]], "relaxed_in": "r²SCAN+rVV10", "starting_structure": "a calculated one from the Materials Project"}, "ground_state": {"method": "r²SCAN+rVV10", "program": "dft", "energy_above_hull_meV_per_atom": 14, "magnetic_order": "none"}, "notes_on_the_results": {"notes": ["Electrons, whose edge lies at Γ: 0.49 mₑ along b, 25.1 along c and 120 along a, with a harmonic mean of 1.42. Within the layers the mass runs from 0.49 mₑ along b to 25.1 along c, with a harmonic mean of 0.95. Their density-of-states mass, with all bands and valleys, is 5.03 mₑ. At the edge's own wavevector, the next band lies 0.02 eV higher. Among the states within 0.1 eV of the edge, that vertical distance falls to zero.", "The remaining notes are on the crystal's structure and ground state.", "The crystal lies 14 meV per atom above another structure of this formula, one from the Materials Project in space group C2/m."]}, "run_times": {"this_property": ["r²SCAN+rVV10 single point with band energies, 6 runs (44 atoms, 18 k-points): from 15 s (bands at 27 k-points) to 2.0 min (bands at 320 k-points) on 16 vCPUs (AMD EPYC), summing to 5.8 min.", "BoltzTraP2, band interpolation and Boltzmann transport (44 atoms, 12 bands, 448 irreducible k-points): 11 s on 4 vCPUs (AMD EPYC).", "Together these used 94 vCPU-minutes."]}}